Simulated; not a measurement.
{"formula": "CaNiCu", "space_group": "Cm", "property": "optical response and colour of a metal", "method": {"name": "r²SCAN", "program": "dft", "known_error": "In our tests on 21 metals, its reflectance near 633 nm missed the measured one by 4 percentage points in the median, but by 19 to 28 in copper, TiN and AuAl₂, and in an earlier test by 38 in VN."}, "notes": ["The spectrum is that of independent particles, without local fields or spin–orbit coupling. The free electrons' damping isn't calculated, but taken as 0.1 eV. The transitions between bands are smeared by 0.1 eV, and their lifetimes, which would smooth peaks and dips, are left out.", "A reflectance is a flat surface's at normal incidence, and the colour is that of its mirror reflection in daylight. They and ε are means over polarisations. The film is free-standing and has that mean ε, and the sunlight is AM1.5G. The sphere is far smaller than the wavelength, and a value for a range is a mean over photon energy.", "r²SCAN puts the filled d bands of Cu too high, so any transitions from them begin too low, in a true metal by some tenths of an eV.", "The lowest plasmon is taken as the first energy at which ε₁ rises through zero with an ε₂ under 2, or under 5 if that zero is sharp. The strongest peak of energy loss can lie far higher. Over 8 eV ε₁ often grazes zero, so the plasmon can be many eV wide, and another zero could have counted. Its energy hasn't been tested against measurement."], "caution": "The crystal's structure or ground state is in some doubt; see the notes after the results.", "values": {"unscreened_plasma_energy_of_free_electrons_eV": 3.99, "least_unscreened_plasma_energy_over_polarisations_eV": 2.98, "polarisation_of_plasmon_and_onset": "in the direction in which the crystal conducts best", "lowest_plasmon_eV": 8.17, "interband_onset_eV": null, "reflectance_percent": {"450 nm": 53, "550 nm": 53, "633 nm": 57, "650 nm": 57}, "permittivity_at_633_nm": {"ε1": -5.7, "ε2": 15}, "interband_ε2": {"0.5 eV": 49, "0.75 eV": 28, "1 eV": 24, "1.25 eV": 23, "1.5 eV": 19, "2 eV": 14, "3 eV": 8.3, "5 eV": 4.3}, "plasmonic_quality_−ε1/ε2_at_633_nm": 0.39, "colour_CIELAB": {"L*": 78, "a*": 1, "b*": 1, "C*": 2}, "sunlight_absorbed_by_an_opaque_piece_percent": 42, "daylight_through_a_10_nm_film_percent": 33, "width_of_hyperbolic_range_eV": 0.0, "absorption_of_a_small_sphere_in_water_um2_per_um3": {"400 to 700 nm": 20, "700 to 1350 nm": 6.2}, "mean_interband_ε2_from_800_to_2500_nm": 26}, "structure": {"cell": {"a": 10.276, "b": 4.062, "c": 5.581, "beta": 110.29}, "sites": [["Ca", "2a", 0, 0, 0], ["Ca", "2a", 0.2174, 0, 0.612], ["Ni", "2a", 0.3235, 0, 0.1963], ["Ni", "2a", 0.5064, 0, 0.609], ["Cu", "2a", 0.71, 0, 0.0066], ["Cu", "2a", 0.8957, 0, 0.4268]], "relaxed_in": "r²SCAN", "starting_structure": "a calculated one from the Alexandria database"}, "ground_state": {"method": "r²SCAN", "program": "dft", "energy_above_hull_meV_per_atom": 64, "magnetic_order": "none"}, "notes_on_the_results": {"notes": ["The free electrons' plasma energy is 3.99 eV (4.7 along b, 4.1 at 49° from c and 3.0 at 28° from a). The plasmon is given for light polarised in the direction in which the crystal conducts best. With the transitions between bands, the lowest plasmon lies at 8.17 eV, where that polarisation's ε₁ rises through zero and ε₂, with the free electrons' part, is 1.5.", "For light polarised in the direction in which the crystal conducts best, the ε₂ of the transitions between bands is already over 1 at 0.3 eV, the lowest energy that is looked at, so no onset is given. A clear window, in which it stays under 1 just above the plasmon, is looked for only where the plasmon lies under 5 eV.", "At 633 nm, by axis, ε is −12 + 15i along b, −8.7 + 18i at 45° from c and 3.2 + 11i at 25° from a. Depending on the polarisation, the reflectance runs from 39 to 68%, a contrast of 29 points.", "The absorption of a small sphere of it in water has no strong, clear peak between 0.5 and 5 eV, but rises to 118 μm² per μm³ by 5 eV. The sphere's plasmon needs ε₁ near −3.5 and a small ε₂.", "From 0.97 eV to 4.58 eV, ε₁ is negative for one polarisation and positive for another. But to count as hyperbolic it has to be larger in size than ε₂ in both, and no such range is 0.05 eV wide. Within that stretch it comes nearest at 1.41 eV, where ε is −14 + 23i along b and 6.0 + 10i at 31° from a.", "The remaining notes are on the crystal's structure and ground state.", "Another structure of this formula, one from OQMD in space group Imma, lies 57 meV per atom below the crystal."]}, "run_times": {"this_property": ["r²SCAN single point with independent-particle optics (6 atoms, 576 k-points, 288-point k-mesh for the optics, 102 bands, k·p interpolation between the k-points): 2.1 min on 4 vCPUs (Intel Xeon)."]}}